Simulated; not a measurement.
{"formula": "CeHf3O8", "space_group": "P1", "property": "point defect", "of": {"defect": "Ni on Hf's site", "site": ["Hf", "1a", 0.4838, 0.0194, 0.513]}, "method": {"name": "r²SCAN supercell at one k-point, searched from several starting structures in PBEsol, corrected for its size, and set against HSE06's band edges", "program": "VASP 6.6.1, with our DFT code for the band edges and the permittivity, and pydefect 0.10.1 for the correction", "known_error": "Twenty-nine levels of Ti to Cu, nearly all in tetrahedral semiconductors, were 0.2 eV from measured ones on average, but both in gaps of over 3.5 eV were 0.8 too high; formation energies were 0.5 eV off for Schottky and Frenkel pairs, nearly all in halides, and a like calculation of neutral oxygen vacancies was 0.8 eV off."}, "notes": ["The band edges are HSE06's, by our DFT code, 3.7 eV apart. Aligned by the mean electrostatic potential, HSE06's valence-band top lies 0.66 eV below r²SCAN's, and its conduction-band bottom 0.85 eV above r²SCAN's, whose gap is 2.15 eV with the supercell's settings. These values leave out spin–orbit coupling, which narrows the ground state's gap by 0.12 eV. Unless it is said below, a deep level stays put while those edges move, so its depth changes by that edge's shift.", "Only the nearest neighbours are listed, so longer bonds may be left out.", "The remaining notes are on the crystal's structure and ground state.", "The gap in r²SCAN is typically 20 to 30% too narrow, by our tests.", "With spin–orbit coupling a gap in r²SCAN is usually too narrow, so it needn't be nearer the real one than the gap without."], "caution": "Some of these results are doubtful; see the notes after them.", "structure": {"cell": {"a": 5.154, "b": 5.175, "c": 5.311, "alpha": 91.42, "beta": 90.39, "gamma": 91.58}, "sites": [["Ce", "1a", 0, 0, 0], ["Hf", "1a", 0.0246, 0.5139, 0.4563], ["Hf", "1a", 0.4815, 0.5132, 0.9538], ["Hf", "1a", 0.4838, 0.0194, 0.513], ["O", "1a", 0.2192, 0.2694, 0.705], ["O", "1a", 0.244, 0.7559, 0.74], ["O", "1a", 0.2951, 0.7592, 0.2535], ["O", "1a", 0.2996, 0.2706, 0.2233], ["O", "1a", 0.6626, 0.1782, 0.8456], ["O", "1a", 0.7218, 0.6904, 0.6495], ["O", "1a", 0.8116, 0.6293, 0.1434], ["O", "1a", 0.8166, 0.1615, 0.365]], "relaxed_in": "r²SCAN", "starting_structure": "an ordered model of a disordered alloy, made by putting other elements into a structure from the Materials Project or the Crystallography Open Database and relaxing it with the learned potential PET-OMat"}, "values": {"stable_charges": null, "transition_levels": null}, "ground_state": {"method": "r²SCAN", "program": "our DFT code", "energy_above_hull_meV_per_atom": 56, "magnetic_order": "none"}, "notes_on_the_results": {"notes": ["Charges from +2 to −4 were calculated, in a supercell of 96 atoms whose images lie 10.6 Å apart. There, at one mean-value k-point, away from Γ, VASP relaxed 38 defect structures with PBEsol, and then, with r²SCAN, the best at each charge that the defect held. A relaxation stops, often at its first step in the second functional, once it is predicted to gain under 4 meV more in the first or 8 meV in the second, and that gain is counted. One that runs out of steps may have up to 50 meV left. The size correction (after Kumagai and Oba) uses a static permittivity of 25 to 32 by axis. Of three sites it is on the one that is lowest at a charge of −2, by 0.34 and 0.42 eV in PBEsol. Its other charges were started only there, and on another site its levels may differ.", "The defect's levels aren't settled, since at a charge of −3 and −4 a run didn't finish or didn't settle.", "The study goes on without counting those runs of the defect, so none of the numbers below is settled. That leaves no calculated state at a charge of −3 and −4, though one there may be stable. It may lie far lower, so any formation energy below may be far too high, and any charge beyond those that were calculated is a guess. As the Fermi level rises through the gap, the defect's charge goes from +2 to +1, then 0, then −1, then −2. (+2/+1) lies 0.81 eV above the valence-band top and 2.85 eV below the conduction-band bottom. (+1/0) lies 0.99 eV above the valence-band top and 2.67 eV below the conduction-band bottom. (0/−1) lies 1.13 eV above the valence-band top and 2.53 eV below the conduction-band bottom. (−1/−2) lies 1.75 eV above the valence-band top and 1.91 eV below the conduction-band bottom.", "At a charge of −2, with two unpaired electrons and 85% of the atoms' spin on one Ni, it has 5 O at 2.01 to 2.14 Å, where Hf had 7 O at 2.02 to 2.26 Å, and lies 0.4 Å off the site. At a charge of −1, with one unpaired electron and 75% of the atoms' spin on one Ni, it has 5 O at 1.89 to 2.03 Å, where Hf had 7 O at 2.02 to 2.26 Å, and lies 0.4 Å off the site. At a charge of 0, it has 5 O at 1.87 to 2.00 Å, where Hf had 7 O at 2.02 to 2.26 Å, and lies 0.4 Å off the site. At a charge of +1, with one unpaired electron and 74% of the atoms' spin on one O, it has 6 O at 1.86 to 2.02 Å, where Hf had 7 O at 2.02 to 2.26 Å, and lies 0.4 Å off the site. At a charge of +2, it has 6 O at 1.81 to 2.08 Å, where Hf had 7 O at 2.02 to 2.26 Å, and lies 0.5 Å off the site, and one O atom has moved 0.8 Å off its site.", "Formation energy, not settled: 2.09 eV with the Fermi level in mid-gap (1.07 eV at the valence-band top and −1.57 eV at the conduction-band bottom), under the conditions of growth that favour the defect most, with chemical potentials, counted from the elements at 0 K, of −1.23 eV for Ni and −9.21 eV for Hf, in equilibrium with O₂ gas at 1000 K and 1 bar, solid CeO₂ from the Materials Project and solid NiO from the Materials Project. Where the energy is below zero, the defect would form until it had moved the Fermi level. These energies put the crystal 56 meV per atom above its competing phases of other formulas, so it is taken as level with them, which narrows the chemical potentials' range or fixes them.", "At a charge of −1 the defect can capture an electron from the conduction-band bottom, which frees 1.91 eV. Its luminescence isn't settled, since its levels aren't, so these numbers are only for information. The atoms then move, by 2.0 amu^½ Å in mass-weighted distance, and give 0.96 eV to phonons, so the emission peaks at 0.95 eV. Of that relaxation, 0.30 eV is the correction for the cell's size, mostly for the ions' polarisation beyond it. The motion and its forces are only those within the cell. By the forces that set off that motion, the phonons' mean energy is 58 meV, and so the Huang–Rhys factor is 17. That makes the band 0.56 eV wide at half its height in the cold, and 0.62 eV at 300 K. The two states' parabolas cross 0.23 eV up, which is the classical barrier to capture without light. Any error in HSE06's gap passes into these energies.", "At a charge of −3 and −4 at least one starting structure didn't settle, or rearranged the whole cell, and is left out. Where Ni has a partly filled d or f shell, its levels are less sure, since r²SCAN misplaces such a shell. Much of the conduction-band bottom lies on Ce, whose 4f levels r²SCAN misplaces, so the defect's levels are less sure than usual."]}, "run_times": {"this_property": ["Our DFT code, r²SCAN single point (12 atoms, 72 k-points): 21 s on 4 vCPUs (AMD EPYC).", "Our DFT code, HSE06 single point with band energies (12 atoms, 72 k-points, bands at 3 k-points): 1.7 min on 16 vCPUs (AMD EPYC).", "Our DFT code, r²SCAN single point with band energies (12 atoms, 128 k-points, bands at 4 k-points): 43 s on 4 vCPUs (AMD EPYC).", "Our DFT code, r²SCAN DFPT Γ-point phonons, permittivity and Born charges with their ground state (12 atoms, 108 k-points, 144-point k-mesh for the field's response in a reduced basis): 17 min on 16 vCPUs (AMD EPYC).", "pydefect, finite-size charge corrections, 34 runs: 2 to 3 s each on 4 vCPUs, summing to 74 s.", "Its runs, timed or not, include those on the perfect crystal, and any on an element, but not those behind its hull of competing phases."]}}